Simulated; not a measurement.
{"formula": "KLaTe2", "space_group": "R-3m", "property": "band gap", "method": {"name": "HSE06, without phonons or spin–orbit coupling, but for the values that name the coupling", "program": "dft", "known_error": "In our tests on 150 semiconductors to which it gave 1 to 4 eV, HSE06 missed the measured gap by 0.3 eV on average, and was up to about 1 eV too narrow in ionic ones."}, "notes": ["The change that spin–orbit coupling makes to the gap is from HSE06 made self-consistent with it.", "In our tests on 16 gaps under 4 eV, HSE06 with the coupling was 0.2 eV narrower than measured on average, and it can be 1 eV narrower in an ionic crystal.", "Coordinates of k are in the reciprocal axes of the conventional cell."], "structure": {"cell": {"a": 4.686, "c": 24.219}, "sites": [["K", "3a", 0, 0, 0], ["La", "3b", 0, 0, 0.5], ["Te", "6c", 0, 0, 0.2402]], "relaxed_in": "r²SCAN+rVV10", "starting_structure": "a measured one from the Crystallography Open Database"}, "values": {"band_gap_eV": 2.2, "gap_type": "indirect", "valence_top_at": "Γ", "conduction_bottom_at": "zone-boundary point k = (0, 0.5, 1)", "least_direct_gap_eV": 2.81, "least_direct_gap_at": "zone-boundary point k = (0, 0.5, 1)", "band_gap_with_spin_orbit_eV": 1.91, "least_direct_gap_with_spin_orbit_eV": 2.57}, "ground_state": {"method": "r²SCAN+rVV10", "program": "dft", "energy_above_hull_meV_per_atom": 0, "band_gap_eV": 1.91, "band_gap_with_spin_orbit_eV": 1.66, "magnetic_order": "none"}, "run_times": {"this_property": ["HSE06 single point with band energies (4 atoms, 64 k-points, bands at 2 k-points): 11 s on 16 vCPUs (Intel Xeon).", "HSE06 single point (4 atoms, 36 k-points): 6 s on 16 vCPUs (AMD EPYC).", "HSE06+SOC single point (4 atoms, 36 k-points): 20 s on 16 vCPUs (AMD EPYC).", "Together these used 9.9 vCPU-minutes."]}}